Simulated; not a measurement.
{"formula": "Fe5Si3", "space_group": "Im-3m", "property": "surface energy and work function", "of": {"face": "(1 0 0)", "termination": "half a plane of Fe, with FeSi3 at 1.37 Å beneath it as cut"}, "method": {"name": "r²SCAN on a slab", "program": "dft", "known_error": "In our r²SCAN tests on four faces of Fe and Ni, work functions were 0.25 to 1.0 eV too low, and Fe's mean surface energy matched measurement; other magnets' are untested."}, "notes": ["The slab was started in the crystal's magnetic order, and no other was tried at the face.", "The surface stress is rough: in our test on one face of a metal, it went from 0.8 to 1.9 N/m with the mesh and the thickness.", "The moments are sizes, for each element's outermost atoms, however deep those lie. Each is within a sphere whose radius is about 0.4 of its atom's shortest bond, so a change in that bond at the face changes the value by that alone.", "The cut leaves half of one plane on each side, and a face that ends in a whole plane can have very different values.", "The cut breaks 46.4 Fe–Si (2.38 to 2.75 Å) and 39.8 Fe–Fe (2.38 to 2.75 Å) bonds per nm², for the two new faces together.", "The slab is bare and stoichiometric. A learned potential (PET-OMat) chose its cut and starting positions, from which r²SCAN relaxed it. A reconstruction may have been missed, and no other thickness was tried.", "The remaining notes are on the crystal's structure and ground state.", "r²SCAN puts the magnetic metals Cr, Fe and Co too low in energy beside many of their compounds, so one that has been made can seem unstable, most of all where that element is among its competing phases.", "r²SCAN can give a metal moments that are too large, or that the real one lacks, and can choose the wrong order."], "caution": "The crystal's structure or ground state is in some doubt; see the notes after the results.", "values": {"surface_energy_J_per_m2": 2.67, "work_function_eV": 4.08, "tensile_surface_stress_averaged_over_directions_N_per_m": 3.4, "outer_atoms_move_out_from_slab_middle_A": {"Fe": 0.07}, "moment_within_spheres_of_topmost_atoms_μB": {"Fe": 2.74}, "their_moment_within_spheres_in_the_crystal_μB": {"Fe": 0.4}}, "structure": {"cell": {"a": 5.493}, "sites": [["Fe", "2a", 0, 0, 0], ["Fe", "8c", 0.25, 0.25, 0.25], ["Si", "6b", 0, 0.5, 0.5]], "relaxed_in": "r²SCAN", "starting_structure": "a calculated one from the Alexandria database", "slab": {"atoms": 32, "thickness_A": 11.0, "surface_cell": {"a": 5.49, "b": 5.49, "gamma": 90.0}}}, "ground_state": {"method": "r²SCAN", "program": "dft", "energy_above_hull_meV_per_atom": 44, "magnetic_order": "ferromagnetic"}, "notes_on_the_results": {"notes": ["Another cut of this face gives 2.54 J/m², as the mean of its two sides.", "The remaining notes are on the crystal's structure and ground state.", "Another structure of this formula, a measured one (COD 9009219) in space group P6_3/mcm, lies 37 meV per atom below the crystal."]}, "run_times": {"this_property": ["The learned potential PET-OMat, first guess at the structure, which DFT may not use (8 atoms): 8 s on 4 vCPUs (AMD EPYC).", "The learned potential PET-OMat, screening and relaxations of candidate slabs, 3 runs (at most 96 atoms): from 25 s (1 face) to 62 s (7 faces) on 16 vCPUs, summing to 1.9 min.", "r²SCAN relaxation in a fixed cell, 5 runs (spin-polarised, cell with vacuum): from 60 s (24 atoms, 64 k-points, 6 steps) to 4.5 min (40 atoms, 40 k-points, 11 steps) on 16 vCPUs (AMD EPYC), summing to 13 min.", "r²SCAN single point, 6 runs (spin-polarised): from 62 s (32 atoms, 100 k-points, cell with vacuum) to 2.9 min (40 atoms, 84 k-points, cell with vacuum) on 16 vCPUs (AMD EPYC), summing to 11 min.", "r²SCAN single point, 2 runs (8 atoms, spin-polarised): 96 s (2,448 k-points) and 1.9 min (2,400 k-points) on 4 vCPUs (AMD EPYC).", "Together these used 7.0 vCPU-hours.", "These runs were for 5 cuts of its faces together."]}}